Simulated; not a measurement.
{"formula": "Sb2TeSe2", "space_group": "R-3m", "property": "spin–orbit splittings at the band edges", "method": {"name": "r²SCAN with spin–orbit coupling", "program": "dft", "known_error": "In our tests on 11 semiconductors with no atom heavier than tellurium, r²SCAN's split-off energies were typically 5% under the measured ones (in Carrier and Wei, arXiv:cond-mat/0403409), while its gaps are usually too narrow, and its spin splittings have had only one test against measurement (Sakano et al., arXiv:1205.3005)."}, "notes": ["The bands, and so the gap, were made self-consistent with spin–orbit coupling, with no atom moved.", "The crystal has an inversion, which with time reversal keeps every level twofold, so no band's spins are split.", "The remaining notes are on the crystal's structure and ground state.", "The ground state's two gaps alone don't show whether spin–orbit coupling has inverted the bands.", "Without spin–orbit coupling, a narrow gap in r²SCAN+rVV10 of a compound of Sb, Te, Hg or Tl can be too wide as well as too narrow.", "With spin–orbit coupling a gap in r²SCAN+rVV10 is usually too narrow, unless the bands are inverted, so it needn't be nearer the real one than the gap without."], "caution": "Some of these results are doubtful; see the notes after them.", "structure": {"cell": {"a": 4.117, "c": 29.586}, "sites": [["Sb", "6c", 0, 0, 0.403], ["Te", "3a", 0, 0, 0], ["Se", "6c", 0, 0, 0.2131]], "relaxed_in": "r²SCAN+rVV10", "starting_structure": "a calculated one from the Materials Project"}, "values": {"r²SCAN_gap_without_the_coupling_eV": 0.52, "r²SCAN_gap_with_the_coupling_eV": 0.34, "valence_top_at": "Γ", "conduction_bottom_at": "Γ", "valence_spin_splitting_meV": 0, "valence_spin_splitting_coefficient_α_eV_Å": 0, "conduction_spin_splitting_meV": 0, "conduction_spin_splitting_coefficient_α_eV_Å": 0}, "ground_state": {"method": "r²SCAN+rVV10", "program": "dft", "energy_above_hull_meV_per_atom": 47, "magnetic_order": "none"}, "notes_on_the_results": {"notes": ["In so narrow a gap the coupling may have inverted the bands, which this calculation doesn't check.", "Without the coupling, the valence edge at Γ has three levels within 1.07 eV. With it, the second pair of levels there lies 841 meV lower than the first, and the third 1.34 eV lower. The closest fit to one threefold level has a split-off energy of 608 meV. That doesn't count as a value, since levels so far apart may be unrelated, and fit by chance.", "Without the coupling, the conduction edge isn't a threefold level that lies clear of the other bands, so it gets no split-off energy.", "The remaining notes are on the crystal's structure and ground state.", "Another structure of this formula, one from the Materials Project in space group R3m, lies 38 meV per atom below the crystal."]}, "run_times": {"this_property": ["r²SCAN single point, 2 runs (5 atoms): 4 s (100 k-points) and 8 s (338 k-points) on 4 vCPUs (AMD EPYC).", "r²SCAN single point with band energies, 3 runs (5 atoms, 200 k-points): from 8 s (bands at 24 k-points) to 17 s (bands at 104 k-points) on 4 vCPUs (AMD EPYC), summing to 34 s.", "r²SCAN+SOC single point with band energies (5 atoms, 121 k-points, with a search for the band edges): 24 s on 16 vCPUs (AMD EPYC).", "Together these used 9.5 vCPU-minutes."]}}